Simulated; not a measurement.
{"formula": "Ce2Br5", "space_group": "P2_1/m", "property": "band gap", "method": {"name": "HSE06, without phonons or spin–orbit coupling", "program": "dft", "known_error": "We have no test on such magnets, and in our tests on 44 magnetic insulators of 3d metals HSE06 missed the measured gap by 0.7 eV on average."}, "notes": ["The least direct gap is taken within one spin.", "HSE06's band edges were sought on its k-mesh, at points where the ground state's bands lie at or near their edges, and where its own levels pointed to a narrower gap. So a place that symmetry doesn't fix is usually taken from those bands, and is only rough.", "Coordinates of k are in the reciprocal axes of the conventional cell.", "The remaining notes are on the crystal's structure and ground state.", "r²SCAN+U can choose the wrong magnetic order, or give one to a crystal that really has none."], "caution": "The crystal's structure or ground state is in some doubt; see the notes after the results.", "values": {"band_gap_eV": 0.92, "gap_type": "between opposite spins", "valence_top_at": "near k = (0, 0.25, 0.47)", "conduction_bottom_at": "Γ", "least_direct_gap_eV": 1.22, "least_direct_gap_at": "zone-boundary point k = (0.5, 0, −0.5)", "sizes_of_the_largest_moments_within_atomic_spheres_μB": {"Ce": 1.18}}, "structure": {"cell": {"a": 7.922, "b": 4.257, "c": 13.634, "beta": 90.73}, "sites": [["Ce", "2e", 0.0672, 0.25, 0.3388], ["Ce", "2e", 0.5719, 0.25, 0.8435], ["Br", "2e", 0.1524, 0.25, 0.5676], ["Br", "2e", 0.3091, 0.25, 0.0124], ["Br", "2e", 0.6572, 0.25, 0.6258], ["Br", "2e", 0.6661, 0.25, 0.2274], ["Br", "2e", 0.9535, 0.25, 0.8225]], "relaxed_in": "r²SCAN+U (U = 1 eV on Ce)", "starting_structure": "a calculated one from the Materials Project"}, "ground_state": {"method": "r²SCAN+U", "program": "dft", "energy_above_hull_meV_per_atom": 0, "band_gap_eV": 0.27, "magnetic_order": "ferromagnetic", "kind_of_order_is_decided_in_this_method": false}, "notes_on_the_results": {"notes": ["The valence top is in the majority spin, and the conduction bottom in the other.", "The remaining notes are on the crystal's structure and ground state.", "The magnetic order is undecided, since the lowest states are too close to rank with confidence.", "An order of the f orbitals shifts atoms by up to 0.03 Å, which is averaged out in the structure that is given."]}, "run_times": {"this_property": ["HSE06 single point with band energies, 2 runs (14 atoms, 18 k-points, spin-polarised): 44 min (bands at 7 k-points) and 46 min (bands at 5 k-points) on 16 vCPUs (AMD EPYC).", "PBEsol+U single point, with its SCF unconverged, 2 runs (14 atoms, 6 k-points, spin-polarised): 5.1 to 6.4 min each on 4 vCPUs (AMD EPYC).", "PBEsol+U single point, 2 runs (14 atoms, 6 k-points, spin-polarised): 33 s to 8.2 min each on 4 vCPUs (AMD EPYC).", "PBEsol+U search for the lowest filling of the orbitals (14 atoms, 6 k-points, spin-polarised, light settings): 2.4 min on 4 vCPUs (AMD EPYC).", "HSE06 single point with band energies, with its SCF unconverged, 2 runs (14 atoms, 18 k-points, bands at 7 k-points, spin-polarised): 2.6 to 4.4 min each on 16 vCPUs (AMD EPYC).", "Together these used 27 vCPU-hours."]}}